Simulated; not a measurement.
{"formula": "Ti3FeRh2Al3", "space_group": "P-62m", "property": "magnetic ordering temperature, exchange couplings and magnons", "method": {"name": "r²SCAN linear response, with a classical Monte Carlo", "program": "The DFT code and UppASD 6.0.2"}, "notes": ["The spins are turned slightly, with all the electrons free to relax, and the energy is mapped on E = −Σ J e·e over pairs of unit vectors, so a positive J favours parallel spins.", "The model leaves out anisotropy, which can hold a collinear order against a small gain.", "The Curie–Weiss temperature is much rougher than an ordering temperature, and can have the wrong sign where couplings compete.", "A coupling's neighbours are the number of such pairs that an atom of its first site has, on average.", "The remaining notes are on the crystal's structure and ground state.", "r²SCAN puts the magnetic metals Cr, Fe and Co too low in energy beside many of their compounds, so one that has been made can seem unstable, most of all where that element is among its competing phases.", "r²SCAN can give a metal moments that are too large, or that the real one lacks, and can choose the wrong order."], "caution": "Some of these results are doubtful; see the notes after them.", "values": {"neel_temperature_K": null, "mean_field_temperature_K": null, "curie_weiss_temperature_K": 177, "model_keeps_the_order": false, "magnon_bandwidth_meV": null, "mean_spins_by_hirshfeld_partitioning_μB": {"Fe": 0.66}, "chief_couplings": [{"pair": "Fe–Fe", "distance_Å": 2.95, "neighbours": 2, "spins": "parallel", "J_meV": 15.5}, {"pair": "Fe–Fe", "distance_Å": 5.89, "neighbours": 2, "spins": "parallel", "J_meV": 6.4}, {"pair": "Fe–Fe", "distance_Å": 7.16, "neighbours": 6, "spins": "67% opposed", "J_meV": -0.28}, {"pair": "Fe–Fe", "distance_Å": 7.74, "neighbours": 12, "spins": "67% opposed", "J_meV": -0.28}, {"pair": "Fe–Fe", "distance_Å": 8.84, "neighbours": 2, "spins": "parallel", "J_meV": 2.5}]}, "structure": {"cell": {"a": 7.157, "c": 2.946}, "sites": [["Ti", "3f", 0.2659, 0, 0], ["Fe", "1b", 0, 0, 0.5], ["Rh", "2c", "1/3", "2/3", 0], ["Al", "3g", 0.6182, 0, 0.5]], "relaxed_in": "r²SCAN", "starting_structure": "a calculated one from the Alexandria database"}, "ground_state": {"method": "r²SCAN", "program": "dft", "energy_above_hull_meV_per_atom": 82, "magnetic_order": "antiferromagnetic", "kind_of_order_is_decided_in_this_method": false}, "notes_on_the_results": {"notes": ["In this calculation it is a metal. The moment on Ti (0.19 μB) counts as induced, and not as a spin. Induced moments are by Hirshfeld's partitioning. The spins of Fe are given the atoms' own moments, by Hirshfeld's partitioning, since the DFT code's figure for the moment that turns with each is much smaller, or of the other sign. The magnons depend on that choice, and are rough.", "All of one atom's couplings add up to: Fe +51.9 meV. In such a sum each counts as positive where it favours this order. The model fades them out between 12 and 24 Å, and each sum is of the faded ones, though the chief couplings are given whole. In the model, parallel spins lie 3.1 meV per spin above this order, with the structure held.", "Cooled in UppASD, the model ends in a spiral or canted state, 0.89 meV per spin below this order. That gain is 3.3% of the cooled state's energy. In that state the Fe–Fe pairs at 7.74 Å that are parallel in this order have a mean cosine of −0.50, and the Fe–Fe pairs at 7.74 Å that are opposed in this order have a mean cosine of −0.50.", "In a classical Monte Carlo (UppASD) the cooled state orders at 86 K, against 208 K in mean field. Since that state isn't the collinear order that was calculated, neither of its temperatures is given as a value. Moments this small change their size as they turn, which the model leaves out, so the temperatures may be wrong by a factor of two or more.", "The response is on a k-mesh of 336 points, with a smearing of 0.1 eV.", "A metal's distant couplings converge slowly. In our test on 142 metals of up to 16 atoms, by the force theorem, a k-mesh 1.5 times as fine, with the couplings faded out by 36 Å, changed the mean-field temperature by a median 1%. It changed those stiffnesses and magnon speeds that we would give as values by a median 3%, and one in ten by over 14%, and it reversed the order's stability against small turns in 9 of the metals.", "The remaining notes are on the crystal's structure and ground state.", "The magnetic order is undecided, since the lowest states are too close to rank with confidence."]}, "run_times": {"this_property": ["r²SCAN single point (18 atoms, 60 k-points, spin-polarised, light settings): 33 s on 4 vCPUs (AMD EPYC).", "r²SCAN single point with exchange couplings (18 atoms, 336 k-points, spin-polarised): 13 min on 16 vCPUs (Intel Xeon).", "UppASD, classical Heisenberg Monte Carlo temperature scan with the model's ground state (2 spins and 436 couplings per cell, supercells of some thousands of spins): 5.5 min on 2 vCPUs (AMD EPYC).", "Together these used 3.6 vCPU-hours."]}}